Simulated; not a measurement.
{"formula": "PdPtBi2", "space_group": "P-3m1", "property": "optical response and colour of a metal", "method": {"name": "r²SCAN", "program": "dft", "known_error": "In our tests on 21 metals, its reflectance near 633 nm missed the measured one by 4 percentage points in the median, but by 19 to 28 in copper, TiN and AuAl₂, and in an earlier test by 38 in VN."}, "notes": ["The spectrum is that of independent particles, without local fields or spin–orbit coupling. The free electrons' damping isn't calculated, but taken as 0.1 eV. The transitions between bands are smeared by 0.1 eV, and their lifetimes, which would smooth peaks and dips, are left out.", "A reflectance is a flat surface's at normal incidence, and the colour is that of its mirror reflection in daylight. They and ε are means over polarisations. The film is free-standing and has that mean ε, and the sunlight is AM1.5G. The sphere is far smaller than the wavelength, and a value for a range is a mean over photon energy.", "The lowest plasmon is taken as the first energy at which ε₁ rises through zero with an ε₂ under 2, or under 5 if that zero is sharp. The strongest peak of energy loss can lie far higher. Over 8 eV ε₁ often grazes zero, so the plasmon can be many eV wide, and another zero could have counted. Its energy hasn't been tested against measurement."], "values": {"unscreened_plasma_energy_of_free_electrons_eV": 6.83, "least_unscreened_plasma_energy_over_polarisations_eV": 5.99, "polarisation_of_plasmon_and_onset": "across c", "lowest_plasmon_eV": 13.59, "interband_onset_eV": null, "reflectance_percent": {"450 nm": 59, "550 nm": 67, "633 nm": 71, "650 nm": 72}, "permittivity_at_633_nm": {"ε1": -14, "ε2": 17}, "interband_ε2": {"0.5 eV": 60, "0.75 eV": 49, "1 eV": 41, "1.25 eV": 30, "1.5 eV": 30, "2 eV": 16, "3 eV": 11, "5 eV": 6.5}, "plasmonic_quality_−ε1/ε2_at_633_nm": 0.86, "colour_CIELAB": {"L*": 85, "a*": 1, "b*": 7, "C*": 7}, "sunlight_absorbed_by_an_opaque_piece_percent": 28, "daylight_through_a_10_nm_film_percent": 26, "width_of_hyperbolic_range_eV": 0.0, "absorption_of_a_small_sphere_in_water_um2_per_um3": {"400 to 700 nm": 18, "700 to 1350 nm": 3.3}, "mean_interband_ε2_from_800_to_2500_nm": 40}, "structure": {"cell": {"a": 4.328, "c": 5.631}, "sites": [["Pd", "1a", 0, 0, 0], ["Pt", "1b", 0, 0, 0.5], ["Bi", "2d", "1/3", "2/3", 0.2557]], "relaxed_in": "r²SCAN", "starting_structure": "a calculated one from the Materials Project"}, "ground_state": {"method": "r²SCAN", "program": "dft", "energy_above_hull_meV_per_atom": 0, "magnetic_order": "none"}, "notes_on_the_results": {"notes": ["The free electrons' plasma energy is 6.83 eV (7.2 across c and 6.0 along c). The plasmon is given for light polarised across c, where the crystal conducts best. With the transitions between bands, the lowest plasmon lies at 13.59 eV, where that polarisation's ε₁ rises through zero and ε₂, with the free electrons' part, is 1.4.", "For light polarised across c, the ε₂ of the transitions between bands is already over 1 at 0.3 eV, the lowest energy that is looked at, so no onset is given. A clear window, in which it stays under 1 just above the plasmon, is looked for only where the plasmon lies under 5 eV.", "At 633 nm, depending on the polarisation, it reflects 72% across c and 67% along c, a contrast of 5 points.", "The absorption of a small sphere of it in water has no strong, clear peak between 0.5 and 5 eV, but rises to 79 μm² per μm³ by 5 eV. The sphere's plasmon needs ε₁ near −3.5 and a small ε₂."]}, "run_times": {"this_property": ["r²SCAN single point with independent-particle optics (4 atoms, 800 k-points, 37 empty bands): 8.2 min on 4 vCPUs (AMD EPYC)."]}}